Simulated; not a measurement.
{"formula": "HgInZrI6", "space_group": "P312", "property": "effective masses", "method": {"name": "r²SCAN+rVV10 without spin–orbit coupling or phonons, as the bare bands' conductivity masses, averaged over each edge's carriers at 300 K", "program": "The DFT code and BoltzTraP2 26.3.1"}, "notes": ["A carrier's mass is the harmonic mean over directions.", "The distance to the next band is the least at one k-point, among the states within 0.1 eV of the edge.", "Spin–orbit coupling on its heavy atoms can change the masses markedly.", "The moments are held in their order, which a real crystal may have lost at 300 K. Another order, even of nearly the same energy, can halve or double a heavy mass.", "Values are capped at 50 mₑ. A heavier mass is only rough, and the interpolation's noise can make it far too light.", "The remaining notes are on the crystal's structure and ground state.", "r²SCAN+rVV10 can choose the wrong magnetic order, or give one to a crystal that really has none."], "caution": "Some of these results are doubtful; see the notes after them.", "structure": {"cell": {"a": 7.534, "c": 8.065}, "sites": [["Hg", "1a", 0, 0, 0], ["In", "1d", "1/3", "2/3", 0.5], ["Zr", "1f", "2/3", "1/3", 0.5], ["I", "6l", 0.3669, 0.0148, 0.7099]], "relaxed_in": "r²SCAN+rVV10", "starting_structure": "a calculated one from the Alexandria database"}, "values": {"electron_mass_mₑ": 4.5, "electron_masses_by_direction_mₑ": {"in the ab plane": 3.1, "along c": 34}, "electron_density_of_states_mass_mₑ": 3.5, "effective_density_of_conduction_states_at_300_K_per_cm3": 1.7e+20, "distance_to_the_next_conduction_band_of_its_spin_eV": 0.58, "hole_mass_mₑ": 5.9, "hole_masses_by_direction_mₑ": {"in the ab plane": 4.0, "along c": "over 50"}, "hole_density_of_states_mass_mₑ": 10, "effective_density_of_valence_states_at_300_K_per_cm3": 8.2e+20, "distance_to_the_next_valence_band_of_its_spin_eV": 0.36}, "ground_state": {"method": "r²SCAN+rVV10", "program": "dft", "energy_above_hull_meV_per_atom": 105, "magnetic_order": "antiferromagnetic", "kind_of_order_is_decided_in_this_method": false}, "notes_on_the_results": {"notes": ["Holes: 4.04 mₑ in the ab plane and 79 along c, with a harmonic mean of 5.92. Their density-of-states mass, with all bands and valleys, is 10.2 mₑ. At the edge's own wavevector, the next band of its spin lies 0.72 eV lower. Among the states within 0.1 eV of the edge, that vertical distance falls to about 0.36 eV.", "The gap of these bands, 0.21 eV, is well under HSE06's, 0.47, so their edges may be other states than the real ones, or have other shapes.", "The magnetic cell is twice as large as the crystal's primitive cell. That folds the bands, so the next band can be the same one, brought from another wavevector.", "The remaining notes are on the crystal's structure and ground state.", "The crystal's strongest bonds, judged by their lengths, formed layers before its relaxation, and now form a three-dimensional network.", "The magnetic order is undecided, since the lowest states are too close to rank with confidence.", "The gap depends on the order: in r²SCAN+rVV10 and on the same k-points, another state, with a net moment of 1.0 μB per formula unit, has no gap.", "The ground state's band edges weren't searched for again with spin–orbit coupling, so its gap with that may be too wide.", "In r²SCAN+rVV10, a gap as narrow as this crystal's is often half the real one, or less."], "on_the_method": {"known_error": "We have no test on magnets or on bands as narrow as its electrons' and holes', whose masses depend strongly on the functional, and whose real carriers often hop as small polarons."}}, "run_times": {"this_property": ["r²SCAN+rVV10 single point with band energies, 6 runs (18 atoms, 147 k-points, spin-polarised): from 21 s (bands at 1 k-point) to 2.9 min (bands at 320 k-points) on 16 vCPUs (AMD EPYC), summing to 9.8 min.", "BoltzTraP2, band interpolation and Boltzmann transport (18 atoms, 6 bands, 218 irreducible k-points): 2 s on 4 vCPUs (Intel Xeon).", "Together these used 2.6 vCPU-hours."]}}